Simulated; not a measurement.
{"layers_of": "N(CH3)2", "formula": "C2H6N", "series": "Only the coverage changes.", "face": "Al₃Sc(111)", "about": "Part of a network of reactions for the thermal atomic layer deposition of Al3Sc on itself. The slab was cut from the crystal at rev-vdW-DF2's lattice (a = 4.094 Å), and is 7.3 Å thick, with its lowest 50% of atoms held and Al and Sc outermost. In rev-vdW-DF2 it had the lowest surface energy of 9 endings of 5 low-index faces that aren't polar, each in its smallest cell, at chemical potentials midway between those of the film's equilibria with its two neighbouring solids. In rev-vdW-DF2's tests of this slab with Cl, CO and an adatom, a finer k-mesh than the energies' moved an energy of adsorption by up to 0.03 eV (2.3%), a wider cell (where the site was the same) by 0.04 eV (2.8%), and more held layers by 0.11 eV (7.6%), where the percentages are of those energies' mean size.", "method": "Plane-wave PAW DFT in our DFT code. rev-vdW-DF2 made the structures and vibrations, from starts that learned potentials proposed, and r²SCAN+rVV10, optB88-vdW and RPBE are single points on those structures. optB88-vdW is close kin to rev-vdW-DF2, so their agreement shows little. RPBE has no dispersion, so it binds large fragments too weakly, to the slab and to each other. A star marks what is adsorbed. Energies are electronic, with no zero-point energy unless they say so. PET-MAD ran with D3 dispersion. The slab is Al48Sc16, with its lowest 32 atoms held, in a cell of 1.16 nm² by 25 Å, with a dipole correction. Its k-mesh is 2×2 shifted for structures and 3×3 shifted for energies, which are extrapolated from a Gaussian smearing of 0.2 eV. Each energy had a search for lower electronic states. rev-vdW-DF2's also tested for a magnet, and the other methods have spin only where it found one. Each layer is the lowest that was found with every copy whole and touching the slab, and with no atom of the slab over about 1.8 Å from its site. It has to repeat with the cell, so an order that doesn't fit is missed. Copies may not come within bonding distance, of about 1.25 single bonds, except by metal, Si or B atoms, or as bare P. Nothing here tests a layer against breaking up, or against a compound of the film.", "known_errors": ["Against 9 binding energies of H, O and small molecules on Ru, Rh and Ir, derived from measurements, the mean absolute error was 0.33 eV (29% of the mean size) in rev-vdW-DF2, 0.49 (43%) in r²SCAN+rVV10, 0.33 (29%) in optB88-vdW and 0.29 (25%) in RPBE. In rev-vdW-DF2, all of them were too strong. RPBE's error is mostly that of NH₃ and two alkanes, which it binds too weakly or not at all. In rev-vdW-DF2, 7 differences between them of over 0.2 eV (0.61 on average) were 25% off, and 100% had the right sign. So rev-vdW-DF2 missed our pass mark (0.2 eV and 25%, with differences under 50% off and 85% right in sign). Trends between faces are barely tested. No measured case had a halogen, a precursor or a large ligand, or was on Mo or a compound.", "Against the 7 densest layers seen in vacuum on Ru and Rh, the mean absolute error was 0.10 of a layer (17% of the mean size) in rev-vdW-DF2, 0.14 (23%) in r²SCAN+rVV10, 0.10 (17%) in optB88-vdW and 0.08 (14%) in RPBE. Ours end where one more molecule binds by under 30 kT, partly at assumed temperatures, and Cl's and Br's were 56% and 31% too dense in rev-vdW-DF2, though slow sticking may limit the measured ones. Against 2 measured falls of binding with coverage on Ru, the mean absolute error was 0.18 eV (41% of the mean size) in rev-vdW-DF2, 0.15 (34%) in r²SCAN+rVV10, 0.18 (40%) in optB88-vdW and 0.07 (16%) in RPBE. So rev-vdW-DF2 met our pass mark (20% in the layers, and 0.2 eV and 50% in the falls). No measured case was of a large ligand, or on Mo or a compound.", "For 42 random fragments and faces, a search twice as long from another seed differed by 0.010 eV a copy on average over 216 counts (4% of their mean change with coverage), and 0.24 at worst, where no atom of the slab had moved by over 0.8 Å. Where one had, it was 0.037 eV a copy on average over 69 counts (11% of their mean change with coverage), and 0.23 at worst.", "In 54 random cases with no spin in the narrower cells, VASP's r²SCAN+rVV10 gave the changes in a copy's mean energy with coverage within 0.011 eV of this program's on average (2.4% of their mean size), and 0.05 eV at worst."], "search": "At each count the learned potential PET-MAD began 64 to 96 relaxations, of ordered and random arrangements and of changes to the lowest. Another learned potential also ranked the lowest, with short anneals. DFT relaxed up to 7 of each count, and a lower one may exist.", "reaction": "2 CH4(g) + NH3(g) → N(CH3)2* + 2.5 H2(g)", "how_to_read": "A further copy's energy is the mean for those added since the row before. Structures have z from the clean slab's highest atom, and leave out H. Distances between copies leave out H.", "clean_face_in_rev-vdW-DF2": {"sides_Å": [[11.58, 0.0], [-5.79, 10.03]], "repeats_of_its_smallest_cell": 4, "work_function_eV": 4.43, "highest_atoms_Å": "Sc 0.00 0.00 -0.20; Sc -2.90 5.02 -0.20; Sc 5.79 0.00 -0.20; Sc 2.89 5.02 -0.20; Al -2.90 10.00 -0.02; Al -0.01 4.99 -0.02; Al 2.89 10.00 -0.02; Al 5.78 4.99 -0.02; Al 1.43 2.52 0.00; Al -1.46 7.53 0.00; Al 7.22 2.52 0.00; Al 4.33 7.53 0.00; Al -1.43 2.53 -0.02; Al -4.32 7.54 -0.02; Al 4.36 2.53 -0.02; Al 1.47 7.54 -0.02"}, "layers": [{"copies": 1, "per_nm²": 0.9, "each_further_copy_eV": {"rev-vdW-DF2": 1.1, "r²SCAN+rVV10": 1.32, "optB88-vdW": 1.0, "RPBE": 2.19, "range": "1.19 eV, 85% of their mean size (0.32 eV without RPBE)", "signs": "agree"}, "in_rev-vdW-DF2": {"copies_by_their_bonds": {"N to 1 Al and 1 Sc": 1}, "bonds_to_the_slab_Å": {"N–Al": "2.00", "N–Sc": "2.30"}, "mean_bader_charge_e": -0.85, "work_function_eV": 4.0, "largest_move_of_a_slab_atom_Å": 0.3, "structure_Å": "C 6.00 7.84 2.57; N 5.04 8.56 1.70; C 4.08 9.19 2.65"}}, {"copies": 2, "per_nm²": 1.7, "each_further_copy_eV": {"rev-vdW-DF2": 1.05, "r²SCAN+rVV10": 1.27, "optB88-vdW": 0.92, "RPBE": 2.19, "range": "1.27 eV, 94% of their mean size (0.35 eV without RPBE)", "signs": "agree"}, "mean_of_all_copies_eV": {"rev-vdW-DF2": 1.07, "r²SCAN+rVV10": 1.3, "optB88-vdW": 0.96, "RPBE": 2.19}, "in_rev-vdW-DF2": {"copies_by_their_bonds": {"N to 1 Al and 1 Sc": 2}, "bonds_to_the_slab_Å": {"N–Al": "2.00", "N–Sc": "2.32"}, "to_the_nearest_other_copy_Å": "3.92", "mean_bader_charge_e": -0.87, "work_function_eV": 3.7, "largest_move_of_a_slab_atom_Å": 0.35, "structure_Å": "C 7.54 9.07 2.66; N 6.53 8.55 1.72; C 5.51 7.92 2.58; C 1.74 9.08 2.66; N 0.74 8.55 1.72; C -0.29 7.92 2.58"}}, {"copies": 3, "per_nm²": 2.6, "each_further_copy_eV": {"rev-vdW-DF2": 1.12, "r²SCAN+rVV10": 1.35, "optB88-vdW": 1.0, "RPBE": 2.33, "range": "1.33 eV, 92% of their mean size (0.35 eV without RPBE)", "signs": "agree"}, "mean_of_all_copies_eV": {"rev-vdW-DF2": 1.09, "r²SCAN+rVV10": 1.32, "optB88-vdW": 0.97, "RPBE": 2.24}, "in_rev-vdW-DF2": {"copies_by_their_bonds": {"N to 1 Al and 1 Sc": 3}, "bonds_to_the_slab_Å": {"N–Al": "2.00 to 2.01", "N–Sc": "2.33"}, "to_the_nearest_other_copy_Å": "3.81 to 3.93", "mean_bader_charge_e": -0.88, "work_function_eV": 3.44, "largest_move_of_a_slab_atom_Å": 0.37, "structure_Å": "C 5.62 7.78 2.57; N 6.56 8.52 1.70; C 7.49 9.19 2.64; C 8.42 2.92 2.59; N 9.46 3.50 1.73; C 10.48 4.01 2.67; C 2.65 2.85 2.56; N 3.64 3.52 1.70; C 4.61 4.10 2.64"}}, {"copies": 4, "per_nm²": 3.4, "each_further_copy_eV": {"rev-vdW-DF2": 1.09, "r²SCAN+rVV10": 1.34, "optB88-vdW": 0.95, "RPBE": 2.32, "range": "1.37 eV, 96% of their mean size (0.39 eV without RPBE)", "signs": "agree"}, "mean_of_all_copies_eV": {"rev-vdW-DF2": 1.09, "r²SCAN+rVV10": 1.32, "optB88-vdW": 0.97, "RPBE": 2.26}, "in_rev-vdW-DF2": {"copies_by_their_bonds": {"N to 1 Al and 1 Sc": 4}, "bonds_to_the_slab_Å": {"N–Al": "2.00", "N–Sc": "2.34"}, "to_the_nearest_other_copy_Å": "3.88", "mean_bader_charge_e": -0.88, "work_function_eV": 3.24, "largest_move_of_a_slab_atom_Å": 0.34, "structure_Å": "C -0.24 7.83 2.58; N 0.76 8.50 1.71; C 1.73 9.09 2.66; C 2.66 2.82 2.58; N 3.65 3.49 1.71; C 4.62 4.07 2.66; C 8.45 2.82 2.58; N 9.44 3.49 1.71; C 10.42 4.07 2.66; C 5.55 7.84 2.58; N 6.55 8.50 1.71; C 7.52 9.08 2.66"}}, {"copies": 5, "per_nm²": 4.3, "each_further_copy_eV": {"rev-vdW-DF2": 1.87, "r²SCAN+rVV10": 2.08, "optB88-vdW": 1.71, "RPBE": 3.51, "range": "1.80 eV, 79% of their mean size (0.37 eV without RPBE)", "signs": "agree"}, "mean_of_all_copies_eV": {"rev-vdW-DF2": 1.25, "r²SCAN+rVV10": 1.47, "optB88-vdW": 1.12, "RPBE": 2.51}, "in_rev-vdW-DF2": {"copies_by_their_bonds": {"N to 1 Al and 1 Sc": 4, "N to 1 Sc": 1}, "bonds_to_the_slab_Å": {"N–Al": "1.99 to 2.00", "N–Sc": "2.08 to 2.36"}, "to_the_nearest_other_copy_Å": "3.26 to 3.27", "mean_bader_charge_e": -0.8, "work_function_eV": 3.33, "largest_move_of_a_slab_atom_Å": 0.43, "structure_Å": "C 8.74 2.57 2.63; N 9.52 3.47 1.77; C 10.50 4.09 2.68; C 0.17 7.53 2.60; N 0.87 8.48 1.72; C 1.77 9.23 2.61; C 2.19 4.08 3.15; N 2.85 5.05 2.30; C 3.50 6.01 3.17; C 5.49 2.32 2.69; N 4.75 1.45 1.76; C 3.77 0.74 2.59; C -3.09 7.33 2.69; N -3.87 6.47 1.78; C -4.87 5.84 2.64"}}, {"copies": 6, "per_nm²": 5.2, "each_further_copy_eV": {"rev-vdW-DF2": 1.68, "r²SCAN+rVV10": 1.94, "optB88-vdW": 1.51, "RPBE": 3.24, "range": "1.73 eV, 83% of their mean size (0.43 eV without RPBE)", "signs": "agree"}, "mean_of_all_copies_eV": {"rev-vdW-DF2": 1.32, "r²SCAN+rVV10": 1.55, "optB88-vdW": 1.18, "RPBE": 2.63}, "in_rev-vdW-DF2": {"copies_by_their_bonds": {"N to 1 Al and 1 Sc": 4, "N to 1 Sc": 2}, "bonds_to_the_slab_Å": {"N–Al": "1.99", "N–Sc": "2.08 to 2.35"}, "to_the_nearest_other_copy_Å": "3.22 to 3.27", "mean_bader_charge_e": -0.75, "work_function_eV": 3.38, "largest_move_of_a_slab_atom_Å": 0.41, "structure_Å": "C 8.58 2.50 2.56; N 7.87 3.46 1.71; C 7.01 4.21 2.64; C -2.67 7.44 2.65; N -1.96 6.52 1.74; C -1.03 5.79 2.61; C 0.23 2.42 2.65; N 0.94 1.51 1.74; C 1.86 0.77 2.61; C 2.19 5.92 3.15; N 2.96 5.05 2.29; C 3.73 4.17 3.13; C 5.69 7.51 2.56; N 4.97 8.47 1.71; C 4.11 9.22 2.64; C 6.63 -0.84 3.13; N 5.85 0.03 2.29; C 5.08 0.91 3.15"}}, {"copies": 7, "per_nm²": 6.0, "mean_of_all_copies_eV": {"rev-vdW-DF2": 1.59, "r²SCAN+rVV10": 1.82, "optB88-vdW": 1.44, "RPBE": 2.89}, "in_rev-vdW-DF2": {"copies_by_their_bonds": {"N to 1 Sc": 3, "C to 1 Sc; N to 1 Al and 1 Sc": 2, "N to 1 Al and 1 Sc": 2}, "bonds_to_the_slab_Å": {"C–Sc": "2.67 to 2.73", "N–Al": "1.96 to 2.01", "N–Sc": "2.05 to 2.32"}, "to_the_nearest_other_copy_Å": "2.97 to 3.22", "mean_bader_charge_e": -0.74, "work_function_eV": 3.31, "largest_move_of_a_slab_atom_Å": 1.74, "structure_Å": "C 6.80 10.45 4.51; N 5.87 9.91 3.54; C 4.86 9.16 4.25; C -3.67 4.31 4.23; N -2.58 4.72 3.36; C -1.44 5.05 4.19; C 2.68 4.04 3.20; N 2.89 5.18 2.34; C 3.16 6.31 3.20; C -2.29 1.69 2.74; N -1.17 2.10 1.88; C -0.06 2.69 2.60; C 5.71 2.31 2.59; N 4.88 1.51 1.69; C 3.95 0.80 2.58; C 0.01 7.42 2.48; N 0.60 8.40 1.57; C 1.35 9.36 2.37; C 8.25 7.77 2.75; N 7.43 6.89 1.89; C 6.22 6.53 2.64"}}, {"copies": 8, "per_nm²": 6.9, "mean_of_all_copies_eV": {"rev-vdW-DF2": 1.85, "r²SCAN+rVV10": 2.07, "optB88-vdW": 1.69, "RPBE": 3.21}, "in_rev-vdW-DF2": {"copies_by_their_bonds": {"C to 1 Sc; H to 1 Sc; N to 1 Al and 1 Sc": 4, "C to 1 Sc; N to 1 Sc": 4}, "bonds_to_the_slab_Å": {"C–Sc": "2.62 to 2.79", "H–Sc": "2.25", "N–Al": "1.97", "N–Sc": "2.05 to 2.17"}, "to_the_nearest_other_copy_Å": "2.96 to 2.97", "mean_bader_charge_e": -0.73, "work_function_eV": 3.06, "largest_move_of_a_slab_atom_Å": 1.6, "structure_Å": "C 2.89 7.39 2.55; N 1.70 6.98 1.83; C 0.56 6.68 2.72; C 5.78 2.37 2.55; N 4.59 1.96 1.83; C 3.45 1.67 2.72; C 8.68 7.38 2.55; N 7.49 6.97 1.83; C 6.35 6.68 2.72; C 11.58 2.37 2.55; N 10.39 1.96 1.83; C 9.25 1.67 2.72; C 9.70 4.59 3.81; N 8.33 4.55 3.36; C 7.48 4.31 4.51; C 6.80 9.61 3.81; N 5.44 9.57 3.37; C 4.59 9.33 4.51; C 3.90 4.60 3.81; N 2.54 4.56 3.37; C 1.69 4.32 4.51; C 1.01 9.61 3.81; N -0.36 9.57 3.36; C -1.20 9.33 4.51"}}], "denser_layers": "With 9 copies PET-MAD's relaxations left no such layer: one of the slab's atoms left its site (25 starts); two copies came within bonding distance (7 starts). DFT didn't try that count. So the last row is where the search ended, and a real layer may saturate before or after it.", "lower_structures": ["In rev-vdW-DF2, with 8 in the cell, a start in which one of the slab's atoms left its site ended 0.23 eV a cell lower, so that layer is at best metastable."], "whether_the_methods_agree_on_further_copies": {"margin_eV": 0.05, "on_each_member's_sign": {"agree": 6, "disagree": 0}, "on_each_pair's_order": {"agree": 10, "disagree": 0, "too_close_to_tell": 5}}, "doubts": ["Some of these results are doubtful; see the notes after them."], "notes_on_the_results": {"doubts": ["With 7, 8 in the cell, atoms of the slab move by up to 1.7 Å, which the listed structures don't show. So those energies include a lifting of atoms or a rebuilding of the face, which wasn't searched for itself. They can lie several eV a cell above the lowest, so no further copy's energy is listed between such a row and the next."]}, "run_times": ["a search for a fragment's layers with the learned potential PET-MAD (172 atoms): 4,775 s on 16 vCPUs (AMD EPYC).", "anneals by molecular dynamics, and relaxations with a learned potential, and not DFT, 8 runs (73 to 136 atoms): 75 to 150 s each on one shared H100.", "relaxations with a learned potential, and not DFT, 8 runs (73 to 136 atoms): 1 to 3 s each on one shared H100.", "rev-vdW-DF2 relaxation of a slab in our DFT code, 36 runs (64 to 136 atoms): 17 to 297 s each on 16 vCPUs (AMD EPYC).", "rev-vdW-DF2 single point on a slab in our DFT code, with a search for lower electronic states, 10 runs (64 to 136 atoms): 14 to 265 s each on 16 vCPUs (AMD EPYC).", "r²SCAN+rVV10 single point on a slab in our DFT code, with a search for lower electronic states, 9 runs (64 to 136 atoms): 59 to 140 s each on 16 vCPUs (AMD EPYC).", "optB88-vdW single point on a slab in our DFT code, with a search for lower electronic states, 9 runs (64 to 136 atoms): 23 to 50 s each on 16 vCPUs (AMD EPYC).", "RPBE single point on a slab in our DFT code, with a search for lower electronic states, 9 runs (64 to 136 atoms): 12 to 37 s each on 16 vCPUs (AMD EPYC)."]}